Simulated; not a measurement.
{"formula": "LiRuF6", "space_group": "R-3", "property": "Bader charges", "method": {"name": "r²SCAN, with Bader's analysis of the density", "program": "our DFT code", "known_error": "In our tests on over 100 crystals, our DFT code's and VASP's mean charges of an element differed by 0.01 e in the median, and by about 0.3 e at most, in perchlorates, where our DFT code's match a calculation with all the electrons."}, "notes": ["A Bader charge is not an oxidation state: in a salt it's usually smaller, and in an alloy it also counts how the atoms share the space.", "Our own script averages the atoms' charges, and gives any maximum of the density on a bond between two like atoms of a non-metal or metalloid to those atoms.", "The remaining notes are on the crystal's structure and ground state.", "r²SCAN can choose the wrong magnetic order, or give one to a crystal that really has none."], "caution": "The crystal's structure or ground state is in some doubt; see the notes after the results.", "structure": {"cell": {"a": 5.026, "c": 13.505}, "sites": [["Li", "3a", 0, 0, 0], ["Ru", "3b", 0, 0, 0.5], ["F", "18f", 0.0141, 0.3831, 0.2467]], "relaxed_in": "r²SCAN", "starting_structure": "a calculated one from the Materials Project"}, "values": {"mean_charges_e": {"Li": 0.93, "Ru": 2.57, "F": -0.58}, "mean_basin_volumes_Å3": {"Li": 3.0, "Ru": 9.3, "F": 14.4}}, "ground_state": {"method": "r²SCAN", "program": "our DFT code", "energy_above_hull_meV_per_atom": 0, "magnetic_order": "antiferromagnetic"}, "notes_on_the_results": {"notes": ["The remaining notes are on the crystal's structure and ground state.", "Without a U, the gap in r²SCAN of a compound with moments on an open d shell can be several times too narrow.", "The ground state leaves out spin–orbit coupling, which is strong on Ru, and can change or remove the moments, and with them the order and any gap."]}, "run_times": {"this_property": ["Our DFT code, r²SCAN single point with Bader charges (16 atoms, 216 k-points, spin-polarised): 20 s on 16 vCPUs (AMD EPYC)."]}}